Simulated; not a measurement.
{"formula": "SrYAgF6", "space_group": "P-31c", "property": "spin–orbit splittings at the band edges", "method": {"name": "r²SCAN with spin–orbit coupling", "program": "dft", "known_error": "In our tests on 11 semiconductors with no atom heavier than tellurium, r²SCAN's split-off energies were typically 5% under the measured ones (in Carrier and Wei, arXiv:cond-mat/0403409), while its gaps are usually too narrow, and its spin splittings have had only one test against measurement (Sakano et al., arXiv:1205.3005)."}, "notes": ["The bands, and so the gap, were made self-consistent with spin–orbit coupling, with no atom moved.", "The crystal has an inversion, which with time reversal keeps every level twofold, so no band's spins are split.", "The remaining notes are on the crystal's structure and ground state.", "r²SCAN puts Cu's and Ag's filled d levels too high, so such a compound's gap is typically 1 to 2 eV too narrow, and can close."], "values": {"r²SCAN_gap_without_the_coupling_eV": 3.65, "r²SCAN_gap_with_the_coupling_eV": 3.57, "valence_top_at": "Γ", "conduction_bottom_at": "Γ", "valence_spin_splitting_meV": 0, "valence_spin_splitting_coefficient_α_eV_Å": 0, "conduction_spin_splitting_meV": 0, "conduction_spin_splitting_coefficient_α_eV_Å": 0}, "structure": {"cell": {"a": 5.956, "c": 10.329}, "sites": [["Ag", "2c", "1/3", "2/3", 0.25], ["Sr", "2b", 0, 0, 0], ["Y", "2d", "2/3", "1/3", 0.25], ["F", "12i", 0.0369, 0.3537, 0.6333]], "relaxed_in": "r²SCAN", "starting_structure": "a calculated one from the Alexandria database"}, "ground_state": {"method": "r²SCAN", "program": "dft", "energy_above_hull_meV_per_atom": 129, "magnetic_order": "none"}, "notes_on_the_results": {"notes": ["Without the coupling, neither edge is a threefold level that lies clear of the other bands, so no split-off energy is given."]}, "run_times": {"this_property": ["r²SCAN+SOC single point with band energies (18 atoms, 48 k-points, with a search for the band edges over many further k-points): 13 s on 16 vCPUs (AMD EPYC)."]}}